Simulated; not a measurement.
{"step": "N(CH3)3* → CH3N(CH2)CH3* + H*", "face": "δ-Ni₂Si(100)", "about": "Part of a network of reactions for the thermal atomic layer deposition of Ni2Si on itself. The slab was cut from the crystal at rev-vdW-DF2's lattice (a = 5.016, b = 3.715, c = 7.040 Å), and is 6.9 Å thick, with its lowest 44% of atoms held and Ni outermost. In rev-vdW-DF2 it had the lowest surface energy, by only 1 to 3%, of 57 endings of 9 low-index faces that aren't polar, each in its smallest cell, at chemical potentials midway between those of the film's equilibria with its two neighbouring solids. In rev-vdW-DF2's tests of this slab with Cl, CO and an adatom, a finer k-mesh than the energies' moved an energy of adsorption by up to 0.007 eV (0.5%), a wider cell (where the site was the same) by 0.009 eV (0.7%), and more held layers by 0.07 eV (5.0%), where the percentages are of those energies' mean size. The film is taken to be this form of the crystal, though it may grow in another, or be amorphous.", "method": "Plane-wave PAW DFT in our DFT code. rev-vdW-DF2 made the structures and vibrations, from starts that learned potentials proposed, and r²SCAN+rVV10, optB88-vdW and RPBE are single points on those structures. optB88-vdW is close kin to rev-vdW-DF2, so their agreement shows little, and RPBE has no dispersion, so it binds large fragments too weakly. A star marks what is adsorbed. Each fragment is alone in its cell on a clean face, where a film that grows is crowded and rough. Energies are electronic, with no zero-point energy unless they say so. The slab is Ni48Si24, with its lowest 32 atoms held, in a cell of 1.05 nm² by 25 Å, with a dipole correction. Its k-mesh is 2×2 shifted for structures and 3×3 for energies, which are extrapolated from a Gaussian smearing of 0.2 eV. Each energy had a search for lower electronic states. rev-vdW-DF2's also tested for a magnet, and the other methods have spin only where it found one. Wavenumbers are with the slab held still, so by the reduced mass the stretch of a bond to one of its atoms is too low, by up to about half where that atom is much the lighter. Reactants and products are each at their lowest found, and apart, from runs that aren't among those timed here. Free molecules and solids were relaxed in rev-vdW-DF2 too, in cells and meshes of their own, and each method has one cutoff for them and the slab. Atoms count as bonded within 1.22 times the sum of their covalent radii plus 0.1 Å, and hollows of different stacking aren't told apart.", "search": "The learned potential PET-MAD began 18 scans and 40 guesses with the bonds half made, and refined the lowest, which it also tried at 24 other places. Another learned potential climbed from 32 copies of the lowest tops. DFT tried 4 of the lowest paths, and a lower one may exist. Moves between sites and conformers are taken to be faster than the step. One calculator jumped between all these structures, which is the likely cause of any warning on its trajectory's energy.", "known_errors": ["Against 15 barriers of small molecules on Ru, Rh, Ir and NiAl, derived from measurements (three are those of functionals that match molecular beams, one of them RPBE), the mean absolute error was 0.41 eV (46% of the mean size) in rev-vdW-DF2, 0.50 (55%) in r²SCAN+rVV10, 0.35 (39%) in optB88-vdW and 0.16 (18%) in RPBE. On average rev-vdW-DF2 put the 7 from the gas 0.56 eV (77%) too low, the 5 splittings on the surface 0.29 eV (31%) too low and the 3 recombinations 0.28 eV (22%) too high. In rev-vdW-DF2, 29 differences between them of over 0.2 eV (0.87 on average) were 58% off, and 86% had the right sign. So rev-vdW-DF2 missed our pass mark (0.2 eV and 25%, with differences under 50% off and 85% right in sign). RPBE met it. Trends between faces are barely tested. No measured case had a halogen, a precursor or a large ligand, or was on Mo or a silicide.", "A random 162 steps were searched again on PET-MAD alone, about three times as hard and from another seed. In rev-vdW-DF2 its top was over 0.1 eV lower (about 14% of a typical barrier) in 24, and that much higher in 11. Only 10 of the lower ones were converged saddles that lead to the products, and those were at most 0.5 eV lower.", "As a test of the program alone, VASP made r²SCAN+rVV10 single points on the same structures for 1099 steps of smaller fragments without spin. Its barriers differed from our DFT code's by a mean 0.004 eV (0.6% of their mean size), and by at most 0.03."], "outcome": "The top is a saddle that was converged on DFT's forces, with a negative curvature along its mode. DFT relaxations from its two sides gave the structures before and after it. Those could stop at 0.05 eV/Å, so either may be a shelf and no true minimum.", "top_above_the_reactants_eV": {"rev-vdW-DF2": 1.07, "r²SCAN+rVV10": 1.06, "optB88-vdW": 1.18, "RPBE": 1.23, "range": "0.17 eV, 15% of their mean size (0.12 eV without RPBE)"}, "top_above_the_free_molecule_eV": {"rev-vdW-DF2": -0.44, "r²SCAN+rVV10": -0.64, "optB88-vdW": -0.39, "RPBE": 0.65, "range": "1.29 eV, 243% of their mean size (0.25 eV without RPBE)", "signs": "differ, but only by RPBE's"}, "reaction_energy_eV": {"rev-vdW-DF2": 0.5, "r²SCAN+rVV10": 0.5, "optB88-vdW": 0.6, "RPBE": 0.6, "range": "0.10 eV, 18% of their mean size (0.10 eV without RPBE)", "signs": "agree"}, "rates": {"about": "By transition-state theory, at kT/h over the highest in free energy of the top and the two sides, with no tunnelling, diffusion or count of equivalent paths. Where two fragments meet, a constant is per site, and is to be multiplied by both coverages. The adsorbate's atoms vibrate harmonically on a rigid slab, with imaginary modes and those under 50 cm⁻¹ raised to that, which understates the entropy of what is loosely bound.", "°C": [200, 300, 400], "forward": {"rev-vdW-DF2_zero_point_change_to_the_top_eV": -0.16, "rev-vdW-DF2_prefactor_over_the_top_at_300_°C_per_s": "1.5e+12", "log10_rate_constant_per_s": {"rev-vdW-DF2": [2.5, 4.2, 5.5], "r²SCAN+rVV10": [2.5, 4.3, 5.5], "optB88-vdW": [1.2, 3.2, 4.6], "RPBE": [0.8, 2.8, 4.2], "range": [1.7, 1.5, 1.3], "range_without_RPBE": [1.3, 1.1, 0.9]}}, "backward": {"rev-vdW-DF2_zero_point_change_to_the_top_eV": 0.01, "rev-vdW-DF2_prefactor_over_the_top_at_300_°C_per_s": "2.7e+12", "log10_rate_constant_per_s": {"rev-vdW-DF2": [6.2, 7.3, 8.1], "r²SCAN+rVV10": [6.3, 7.4, 8.2], "optB88-vdW": [6.1, 7.2, 8.0], "RPBE": [5.6, 6.8, 7.6], "range": [0.7, 0.6, 0.6], "range_without_RPBE": [0.2, 0.2, 0.2]}}, "from_the_gas": {"about": "Of an ideal gas that is trapped at every collision, and then either leaves or takes this step, on 15 sites a nm².", "collisions_per_site_and_s_at_10_Pa": [11000.0, 9500.0, 8800.0], "log10_chance_per_collision": {"rev-vdW-DF2": [-0.1, -0.3, -0.7], "r²SCAN+rVV10": [0.0, 0.0, -0.1], "optB88-vdW": [-0.2, -0.6, -1.0], "RPBE": [-10.9, -9.7, -8.8], "range": [10.9, 9.7, 8.7], "range_without_RPBE": [0.2, 0.6, 0.9]}}}, "in_rev-vdW-DF2": {"apart": {"N(CH3)3*": "N to 1 Ni", "CH3N(CH2)CH3*": "C to 1 Ni; N to 1 Ni", "H*": "H to 2 Ni"}, "along_the_path": {"before": {"eV_against_the_top_on_the_structures_mesh": -1.07, "parting_C10–H11_Å": 1.1, "bonded": "N to 1 Ni"}, "top": {"eV_against_the_top_on_the_structures_mesh": 0.0, "parting_C10–H11_Å": 1.66, "bonded": "N to 1 Ni; C to 1 Ni; H to 1 Ni"}, "after": {"eV_against_the_top_on_the_structures_mesh": -0.5, "parting_C10–H11_Å": 2.65, "bonded": "N to 1 Ni; C to 1 Ni; H to 2 Ni"}}, "at_the_top": {"bonds_to_the_slab_Å": {"N5–Ni(s)": [2.06], "C10–Ni(s)": [2.08], "H11–Ni(s)": [1.5]}, "own_bonds_Å": {"C1–N5": 1.48, "N5–C6": 1.49, "N5–C10": 1.49}, "bader_charge_e": -0.09, "bader_charges_e": {"C1": 0.29, "N5": -0.92, "C6": 0.29, "C10": 0.13}, "work_function_eV": {"clean": 4.95, "with_it": 4.01}, "d_band_centre_of_the_bonded_atoms_when_clean_eV": -1.34, "largest_move_of_a_slab_atom_Å": 0.42, "wavenumbers_cm-1": "932i 71 96 129 198 208 282 289 348 417 447 487 585 752 824 936 985 1068 1082 1125 1172 1209 1231 1384 1400 1418 1423 1437 1443 1445 1876 2889 2899 2926 2999 3001 3027 3040 3042", "structure_Å": "C1 0.00 0.00 2.46; H2 0.10 0.89 1.82; H3 -0.26 0.31 3.49; H4 0.96 -0.53 2.47; N5 -1.06 -0.89 1.92; C6 -1.19 -2.06 2.82; H7 -1.43 -1.73 3.85; H8 -1.98 -2.72 2.45; H9 -0.24 -2.61 2.83; C10 -2.36 -0.15 1.89; H11 -1.96 1.24 1.09; H12 -3.17 -0.89 1.87; H13 -2.47 0.44 2.82; Ni(s) -0.51 -1.61 0.06; Ni(s) -2.94 0.71 0.09"}}, "notes": ["No barrier was sought between the gas and its adsorbed state."], "run_times": ["a search for a fragment's poses with the learned potential PET-MAD (85 atoms): 529 s on 16 vCPUs (Intel Xeon).", "a search for a step's saddles with the learned potential PET-MAD (85 atoms): 1,139 s on 16 vCPUs (AMD EPYC).", "rev-vdW-DF2 search for a saddle and its ends in our DFT code, with the learned potential PET-MAD choosing the steps, 2 runs (85 atoms): 480 to 1,526 s each on 16 vCPUs (AMD EPYC, Intel Xeon).", "rev-vdW-DF2 relaxation of a slab in our DFT code (72 atoms): 23 s on 16 vCPUs (AMD EPYC).", "rev-vdW-DF2 single point on a slab in our DFT code, with a search for lower electronic states, 3 runs (72 to 85 atoms): 17 to 836 s each on 16 vCPUs (AMD EPYC, Intel Xeon).", "r²SCAN+rVV10 single point on a slab in our DFT code, with a search for lower electronic states, 2 runs (72 to 85 atoms): 100 to 616 s each on 16 vCPUs (AMD EPYC, Intel Xeon).", "optB88-vdW single point on a slab in our DFT code, with a search for lower electronic states, 2 runs (72 to 85 atoms): 37 to 49 s each on 16 vCPUs (AMD EPYC).", "RPBE single point on a slab in our DFT code, with a search for lower electronic states, 2 runs (72 to 85 atoms): 30 to 35 s each on 16 vCPUs (AMD EPYC).", "searches for saddles and their ends with a learned potential, and not DFT (85 atoms): 19 s on one shared H100.", "rev-vdW-DF2 force constants of an adsorbate by finite differences in our DFT code, 3 runs (85 atoms): 342 to 593 s each on 16 vCPUs (AMD EPYC, Intel Xeon)."]}